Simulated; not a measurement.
{"formula": "Hg2GeO4", "space_group": "Fddd", "property": "point defect", "of": {"defect": "Al on Ge's site"}, "method": {"name": "r²SCAN+rVV10 supercell at one k-point, searched from several starting structures in PBEsol, relaxed in VASP, given its energies by single points in our DFT code, corrected for its size, and set against HSE06's band edges", "program": "VASP 6.6.1 for the supercells' structures, with our DFT code for their energies, our DFT code for the band edges and the permittivity, and pydefect 0.10.1 for the correction", "known_error": "Twenty-four acceptors' levels were 0.26 eV from measured ones on average, and mostly too deep, and localised holes were up to 0.8 eV too deep; formation energies were 0.5 eV off for Schottky and Frenkel pairs, nearly all in halides, and a like calculation of neutral oxygen vacancies was 0.8 eV off. All those tests but the oxygen vacancies' had VASP's energies for the supercells, and not our DFT code's. The cells weren't relaxed again in our DFT code, which would usually change the energies only slightly."}, "notes": ["Charges from +1 to −1 were calculated, in a supercell of 56 atoms whose images lie 10.2 Å apart. There, at one mean-value k-point, away from Γ, VASP relaxed eleven defect structures with PBEsol, and then, with r²SCAN+rVV10, the best at each charge that the defect held. A relaxation stops, often at its first step in the second functional, once it is predicted to gain under 4 meV more in the first or 8 meV in the second, and that gain is counted. One that runs out of steps may have up to 50 meV left. The size correction (after Kumagai and Oba) uses a static permittivity of 8.8 to 14.6 by axis.", "Only the nearest neighbours are listed, so longer bonds may be left out.", "The remaining notes are on the crystal's structure and ground state.", "The gap in r²SCAN+rVV10 is typically 20 to 30% too narrow, by our tests."], "caution": "Some of these results are doubtful; see the notes after them.", "structure": {"origin_choice": 2, "cell": {"a": 6.639, "b": 10.483, "c": 11.529}, "sites": [["Hg", "16f", 0.125, 0.4512, 0.125], ["Ge", "8a", 0.125, 0.125, 0.125], ["O", "32h", 0.0187, 0.268, 0.4584]], "relaxed_in": "r²SCAN+rVV10", "starting_structure": "a measured one from the Crystallography Open Database"}, "values": {"host_band_gap_eV": 2.29, "stable_charges": null, "transition_levels": [{"charges": "0/-1", "above_valence_band_eV": null, "below_conduction_band_eV": null}], "formation_energy_with_fermi_level_at_valence_band_top_eV": {"+1": null, "0": 2.16, "-1": 2.88}, "formation_energy_with_fermi_level_in_mid_gap_eV": 1.74, "growth_for_these_energies": {"chemical_potentials_from_elements_at_0_K_eV": {"Al": -7.1, "Ge": -3.93}, "in_equilibrium_with": ["the phases into which the crystal would decompose, in its place", "solid GeO₂ from the Materials Project", "solid HgO from the Materials Project", "solid Al₂GeO₅ (structure by analogy)", "solid Hg₆Ge₂O₇ (structure by analogy)"]}, "unpaired_electrons": {"0": 1, "-1": 0}}, "ground_state": {"method": "r²SCAN+rVV10", "program": "our DFT code", "energy_above_hull_meV_per_atom": 18, "magnetic_order": "none"}, "notes_on_the_results": {"notes": ["Aligned by the mean electrostatic potential, HSE06's valence-band top lies 0.64 eV below r²SCAN+rVV10's, and its conduction-band bottom 0.28 eV above r²SCAN+rVV10's, whose gap is 1.37 eV with the supercell's settings. These values leave out spin–orbit coupling, which hardly changes the ground state's gap. Unless it is said below, a deep level stays put while those edges move, so its depth changes by that edge's shift.", "The formation energies and levels are from single points in our DFT code with r²SCAN+rVV10, at the same k-point, on the structures that VASP relaxed: the perfect cell's and the defect's at charges of +1, 0 and −1, and also as the trapped hole distorts it. The elements' energies are our DFT code's too, as the chemical potentials are. The structures, the spins, the orbitals that decide which states count and the relaxation that follows a capture are VASP's. So are r²SCAN's own gap and band edges above, and the energy by which the perfect crystal traps a carrier, which therefore compares only roughly with the energies here.", "At the level (0/−1) the hole is localised on and around one Hg (one with 2 O neighbours). Its energy is taken from the orbital that it empties, in the distorted cell with that orbital filled, since r²SCAN would spread it out, and moves with the valence-band top from r²SCAN to HSE06. In our tests holes that spread this far over their neighbours came out 0.2 to 0.3 eV too deep in a cell of the usual size. It isn't known whether the defect can turn positive, since no starting structure put a second hole into the first one's distortion.", "At a charge of −1, it has 4 O at 1.75 Å, where Ge had 4 O at 1.76 Å. At a charge of 0 the defect has the localised hole. 26% of its orbital is on one Hg, with 47% in all on four O nearby. The Hg's 2 bonds to O, of 2.08 Å, shorten by 0.02 Å.", "At a charge of +1 it or the atoms near it can rearrange, but the best such structure that was found didn't come out stable: it has 4 O at 1.71 to 1.78 Å, where Ge had 4 O at 1.76 Å, and lies 0.4 Å off the site.", "By these energies the crystal can't form from O₂ at 1000 K and 1 bar (−1.10 eV for O), so, of the growths that its competing phases allow, the one that needs the least of that gas is taken, whether or not it is the best. These energies put the crystal 18 meV per atom above its competing phases of other formulas, which is within the functional's error, so it is taken as level with them, which narrows the chemical potentials' range or fixes them.", "The following capture's numbers are only for information, and aren't settled, since the carrier is loosely trapped, and in GaN such a one's emission came out 0.8 eV too low. At a charge of 0 the defect can capture an electron from the conduction-band bottom, which frees 1.56 eV. The atoms then move, by 3.3 amu^½ Å in mass-weighted distance, and give 0.52 eV to phonons, so the emission peaks at 1.04 eV. Of that relaxation, 0.21 eV is the correction for the cell's size, mostly for the ions' polarisation beyond it. The motion and its forces are only those within the cell. By the forces that set off that motion, the phonons' mean energy is 54 meV, and so the Huang–Rhys factor is 9.7. That makes the band 0.39 eV wide at half its height in the cold, and 0.45 eV at 300 K. The two states' parabolas cross 0.52 eV up, which is the classical barrier to capture without light. Any error in HSE06's gap passes into these energies.", "By this method a hole also traps itself in the perfect crystal, by perhaps 0.29 eV, so no more than the rest of its depth binds it to the defect.", "With two or more holes, this defect may have a lower structure than the search found, since two O atoms can then bond, and not every pair was tried. So the values that this is likeliest to change aren't given, and the others are for the structures that were found.", "The remaining notes are on the crystal's structure and ground state.", "Learned potentials relaxed some other structures of this formula and put them higher, and DFT didn't calculate them, so one may still be lower."]}, "run_times": {"this_property": ["Our DFT code, r²SCAN single point, 2 runs (14 atoms): 8 s (45 k-points) and 15 s (6×6×6 k-mesh) on 4 vCPUs (AMD EPYC).", "Our DFT code, r²SCAN single point with band energies, 3 runs (14 atoms): from 8 s (45 k-points, bands at 12 k-points) to 14 s (45 k-points, bands at 58 k-points) on 4 vCPUs (AMD EPYC), summing to 33 s.", "Our DFT code, HSE06 single point with band energies (14 atoms, 105 k-points, bands at 3 k-points): 2.0 min on 16 vCPUs (AMD EPYC).", "Our DFT code, r²SCAN DFPT Γ-point phonons, permittivity and Born charges with their ground state (14 atoms, 5×5×5 k-mesh, further k-points of its own for the field's response): 86 s on 16 vCPUs (AMD EPYC).", "pydefect, finite-size charge corrections, 16 runs: 1 to 4 s each on 4 vCPUs, summing to 31 s.", "Our DFT code, r²SCAN+rVV10 single point, 5 runs (56 atoms, 1 k-point): from 15 s to 47 s (both of those: charged cell) on 4 vCPUs (Intel Xeon), summing to 2.1 min.", "Our DFT code, r²SCAN+rVV10 single point with band energies, 2 runs (14 atoms, 105 k-points): 12 s (bands at 14 k-points) and 27 s (bands at 4 k-points) on 4 vCPUs (Intel Xeon).", "Its runs, timed or not, include those on the perfect crystal, and any on an element, but not those behind its hull of competing phases."]}}